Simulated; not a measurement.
{"formula": "Ni(BrO4)2·6H2O", "space_group": "P-3", "property": "dielectric response", "method": {"name": "r²SCAN+rVV10 finite displacements for the vibrations and the Born charges, by forces and Berry phases, and HSE06 perturbation theory for the electronic permittivity, at 0 K, in its magnetic order", "program": "dft", "known_error": "In our tests of this method on magnetic insulators in which HSE06 gave a value, most of them with a U, the electronic permittivity was typically 5% from the measured one (12 crystals, whose mean errors reached 10%), and the static one typically 7% (15, many measured at room temperature, whose mean errors reached 21%), but no tested crystal was molecular or hydrogen-bonded."}, "notes": ["Perturbation theory here doesn't take r²SCAN with spin, so the electronic permittivity is HSE06's, on the same structure.", "Harmonic stretches of bonds to H lie several per cent above the real ones.", "The indices and the reflectance, at normal incidence, hold well below the gap and above the vibrations, and the polarisability is by Clausius and Mossotti's relation. A single permittivity is a mean over directions, and the single index and the reflectance follow from the mean electronic permittivity. The principal indices are listed lowest first, and the birefringence is their spread.", "Tensors have x along a and y in the plane of a and b, and a Born tensor is that of the atom at its site's listed position, with a row for each direction of the field. An element's sites are numbered in the structure's order.", "The listed frequencies are harmonic, at Γ and transverse, with each degenerate set given once. Stability away from Γ wasn't calculated.", "The remaining notes are on the crystal's structure and ground state.", "Without a U, the gap in r²SCAN+rVV10 of a compound with moments on an open d shell can be several times too narrow.", "r²SCAN+rVV10 can choose the wrong magnetic order, or give one to a crystal that really has none."], "caution": "Some of these results are doubtful; see the notes after them.", "structure": {"cell": {"a": 7.84, "c": 4.879}, "sites": [["Ni", "1a", 0, 0, 0], ["H", "6g", 0.1074, 0.359, 0.1515], ["H", "6g", 0.0662, 0.7934, 0.3377], ["Br", "2d", "1/3", "2/3", 0.677], ["O", "2d", "1/3", "2/3", 0.345], ["O", "6g", 0.0828, 0.2401, 0.2489], ["O", "6g", 0.1218, 0.4935, 0.789]], "relaxed_in": "r²SCAN+rVV10", "starting_structure": "a measured one from the Crystallography Open Database"}, "values": {"static_permittivity": null, "electronic_permittivity": 2.54, "ionic_permittivity": null, "refractive_index": 1.59, "principal_refractive_indices": [1.594, 1.594, 1.596], "birefringence": 0.002, "reflectance_below_the_gap": 0.053, "electronic_polarisability_Å3_per_formula_unit": 21.1, "static_permittivity_tensor": null, "electronic_permittivity_tensor": [[2.54, 0, 0], [0, 2.54, 0], [0, 0, 2.55]], "born_charges_e": [{"site": "Ni", "mean": 1.92, "tensor": [[1.98, 0.16, 0], [-0.16, 1.98, 0], [0, 0, 1.81]]}, {"site": "H1", "mean": 0.58, "tensor": [[0.48, -0.09, -0.02], [-0.11, 0.6, -0.26], [0.08, -0.07, 0.65]]}, {"site": "H2", "mean": 0.54, "tensor": [[0.45, 0.15, -0.03], [0.11, 0.65, 0.01], [-0.03, -0.07, 0.53]]}, {"site": "Br", "mean": 3.22, "tensor": [[3.23, -0.18, 0], [0.18, 3.23, 0], [0, 0, 3.22]]}, {"site": "O1", "mean": -1.12, "tensor": [[-0.85, 0.05, 0], [-0.05, -0.85, 0], [0, 0, -1.65]]}, {"site": "O2", "mean": -0.97, "tensor": [[-0.88, 0.03, -0.01], [0.15, -1.02, -0.08], [-0.04, -0.19, -1.01]]}, {"site": "O3", "mean": -1.17, "tensor": [[-1.07, -0.37, 0.15], [-0.45, -1.45, 0.31], [0.15, 0.27, -1.0]]}], "infrared_active_frequencies_cm-1": [68, 108, 117, 128, 158, 186, 222, 232, 320, 326, 372, 389, 392, 420, 425, 627, 637, 734, 806, 820, 888, 903, 1613, 1624, 3576, 3582, 3645, 3661], "permittivity_that_each_adds": null, "other_optical_frequencies_cm-1": [70, 74, 96, 110, 128, 150, 223, 238, 271, 322, 346, 396, 402, 411, 475, 622, 672, 681, 758, 822, 887, 898, 1615, 1620, 3579, 3597, 3642, 3652], "highest_polar_longitudinal_frequency_cm-1": 3675}, "ground_state": {"method": "r²SCAN+rVV10", "program": "dft", "energy_above_hull_meV_per_atom": 128, "magnetic_order": "ferromagnetic", "kind_of_order_is_decided_in_this_method": false}, "notes_on_the_results": {"notes": ["The static permittivity is too unsure to count as a result. It rests on a polar vibration so soft, at 68 cm⁻¹, that a small error in the forces would change it by more than a fifth. As calculated, the static permittivity would be 4.89 in the plane of a and b and 17.9 along c, with a mean of 9.24. The polar vibrations' mean frequency, weighted by what each adds and taken over inverse squares, is only roughly 90 cm⁻¹.", "The lowest optical vibration's kinetic energy is 66% O, 15% H and 13% Br, and the highest one's 93% H.", "The structure's symmetry forbids piezoelectricity.", "For comparison, the crystal was relaxed again and calculated wholly in PBEsol, with a U of 6.2 eV on Ni, without dispersion forces. Its volume there is 12.6% larger. Its gap on the k-mesh is then 3.50 eV. That gives a mean electronic permittivity of 2.58 and no firm static one, with the lowest vibration at 34i cm⁻¹. That relaxation, and any run in PBEsol with phonons or Berry phases, count in this record's times, but not in its values.", "The remaining notes are on the crystal's structure and ground state.", "Its volume ends 11% smaller and its cell's c ends 10% shorter than in the measured structure from which it began. The calculation leaves out thermal and zero-point expansion.", "The magnetic order is undecided, since the lowest states are too close to rank with confidence."]}, "run_times": {"this_property": ["r²SCAN+rVV10 finite-difference Γ-point phonons with their ground state (29 atoms, 36 k-points, spin-polarised): 3.9 min on 16 vCPUs (Intel Xeon).", "r²SCAN+rVV10 single point with Berry-phase polarisation, 30 runs (29 atoms, 45 k-points, spin-polarised): 5 to 26 s each on 16 vCPUs, summing to 7.5 min.", "HSE06 single point (29 atoms, 9 k-points, spin-polarised): 8 s on 16 vCPUs (AMD EPYC).", "HSE06 DFPT permittivity and Born charges with their ground state (29 atoms, 9 k-points, further k-points of its own for the field's response, spin-polarised): 6.0 min on 16 vCPUs (Intel Xeon).", "PBEsol+U single point (29 atoms, 36 k-points, spin-polarised): 8 s on 4 vCPUs (Intel Xeon).", "PBEsol+U relaxation, 3 runs (29 atoms, spin-polarised): from 4 s (36 k-points, 2 steps) to 20 s (36 k-points, 13 steps) on 16 vCPUs, summing to 41 s.", "PBEsol+U single point with band energies, 3 runs (29 atoms, 162 k-points, spin-polarised): from 6 s (bands at 21 k-points) to 29 s (bands at 69 k-points) on 16 vCPUs, summing to 55 s.", "PBEsol+U DFPT Γ-point phonons, permittivity and Born charges with their ground state (29 atoms, 36 k-points, further k-points of its own for the field's response, spin-polarised): 1.7 min on 16 vCPUs (Intel Xeon).", "Together these used 5.6 vCPU-hours."]}}